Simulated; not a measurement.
{"formula": "BaSrHfS4", "space_group": "I4mm", "property": "electronic permittivity and Born charges", "method": {"name": "HSE06 perturbation theory, with the ions held, on the structure from r²SCAN+rVV10", "program": "dft", "known_error": "In our tests of HSE06 on 19 crystals without moments, the electronic permittivity was typically 2% from the measured one, and at worst 35% too low."}, "notes": ["The indices and the reflectance, at normal incidence, hold well below the gap and above the vibrations, and the polarisability is by Clausius and Mossotti's relation. A single permittivity is a mean over directions, and the single index and the reflectance follow from the mean electronic permittivity. The principal indices are listed lowest first, and the birefringence is their spread.", "Tensors have x along a and y in the plane of a and b, and a Born tensor is that of the atom at its site's listed position, with a row for each direction of the field. An element's sites are numbered in the structure's order.", "The structure's stability wasn't tested in HSE06.", "The values leave out spin–orbit coupling."], "caution": "Some of these results are doubtful; see the notes after them.", "structure": {"cell": {"a": 4.899, "c": 15.404}, "sites": [["Ba", "2a", 0, 0, 0], ["Sr", "2a", 0, 0, 0.2834], ["Hf", "2a", 0, 0, 0.6419], ["S", "2a", 0, 0, 0.475], ["S", "2a", 0, 0, 0.806], ["S", "4b", 0, 0.5, 0.1449]], "relaxed_in": "r²SCAN+rVV10", "starting_structure": "a calculated one from the Alexandria database"}, "values": {"electronic_permittivity": 5.84, "refractive_index": 2.42, "principal_refractive_indices": [2.355, 2.447, 2.447], "birefringence": 0.092, "reflectance_below_the_gap": 0.172, "electronic_polarisability_Å3_per_formula_unit": 27.2, "electronic_permittivity_tensor": [[5.99, 0, 0], [0, 5.99, 0], [0, 0, 5.54]], "born_charges_e": [{"site": "Ba", "mean": 2.7, "tensor": [[2.55, 0, 0], [0, 2.55, 0], [0, 0, 2.99]]}, {"site": "Sr", "mean": 2.66, "tensor": [[2.55, 0, 0], [0, 2.55, 0], [0, 0, 2.88]]}, {"site": "Hf", "mean": 6.53, "tensor": [[7.16, 0, 0], [0, 7.16, 0], [0, 0, 5.25]]}, {"site": "S1", "mean": -2.79, "tensor": [[-2.23, 0, 0], [0, -2.23, 0], [0, 0, -3.92]]}, {"site": "S2", "mean": -2.85, "tensor": [[-2.21, 0, 0], [0, -2.21, 0], [0, 0, -4.14]]}, {"site": "S3", "mean": -3.12, "tensor": [[-5.64, 0, 0], [0, -2.18, 0], [0, 0, -1.53]]}]}, "ground_state": {"method": "r²SCAN+rVV10", "program": "dft", "energy_above_hull_meV_per_atom": 72, "magnetic_order": "none"}, "notes_on_the_results": {"notes": ["Where the gap without exact exchange is narrow or closed, as it is here, HSE06's electronic permittivity can be far off.", "The remaining notes are on the crystal's structure and ground state.", "At its size, the gap in r²SCAN+rVV10 is typically 20 to 40% too narrow, by our tests, and can be under half the real one."]}, "run_times": {"this_property": ["HSE06 single point (7 atoms, 75 k-points): 21 s on 16 vCPUs (Intel Xeon).", "HSE06 DFPT permittivity and Born charges with their ground state (7 atoms, 75 k-points, 144-point k-mesh for the field's response in a reduced basis, 1,512-point k-mesh for the sum of the electric susceptibility, 3×3×3 k-mesh for the exact exchange in that response): 23 min on 32 vCPUs (Intel Xeon).", "Together these used 12 vCPU-hours."]}}